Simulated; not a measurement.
{"formula": "B4C", "space_group": "Cm", "property": "the elastic constants, and the bulk, shear and Young's moduli", "method": {"name": "small strains, starting from the crystal as relaxed in AM05", "program": "VASP 6.6.1", "run_in": "AM05", "as_run": ["VASP strained the relaxed crystal, in AM05."], "by_quantity": ["elastic constant C₁₁, elastic constant C₁₂, elastic constant C₁₃, elastic constant C₃₃, elastic constant C₄₄, elastic constant C₆₆: AM05; in the model cell's axes, which needn't be the real crystal's"], "in_general": "The cell is strained slightly along each independent direction, its atoms are relaxed, and the elastic constants are read from the stresses, in the ground state's own method and magnetic order. The moduli are Hill's means for a dense polycrystal at 0 K. They say how a perfect crystal gives at first, and nothing of when it yields or breaks. Our DFT code, VASP or ABINIT gives the forces and stresses, and our own scripts fit the constants to them. Outside our DFT code they also relax the atoms, and they correct VASP's stress for its cutoff.", "caveats": ["Real boron carbide has mostly B₁₁C icosahedra and C–B–C chains, and is rhombohedral because the C takes different places in different icosahedra. In this ordered monoclinic model it always takes the same."]}, "notes": ["VASP strained the relaxed crystal, in AM05."], "structure": {"cell": {"a": 8.741, "b": 5.577, "c": 5.027, "beta": 118.73}, "sites": [["B", "2a", 0, 0, 0], ["B", "2a", 0.1847, 0, 0.6573], ["B", "2a", 0.3825, 0, 0.6308], ["B", "2a", 0.6932, 0, 0.8065], ["B", "4b", 0.0246, 0.1625, 0.3246], ["B", "4b", 0.1324, 0.2568, 0.1177], ["B", "4b", 0.2502, 0.2545, 0.5141], ["B", "4b", 0.3558, 0.1609, 0.303], ["C", "2a", 0.1962, 0, 0.9947], ["C", "2a", 0.5713, 0, 0.9224], ["C", "2a", 0.8186, 0, 0.7004]], "relaxed_in": "AM05", "starting_structure": "a calculated one from the Materials Project"}, "values": {"bulk_modulus_in_GPa": 244, "shear_modulus_in_GPa": 197, "Young's_modulus_in_GPa": 465}, "notes_on_the_results": {"notes": ["Elastic constants in GPa (atoms relaxed under strains of about 1%, x along a and y in the plane of a and b): C₁₁ = 499, C₁₂ = 107, C₁₃ = 97.8, C₂₂ = 545, C₂₃ = 95.2, C₃₃ = 559, C₄₄ = 199, C₅₅ = 190, C₆₆ = 185, C₁₅ = −34.2, C₂₅ = 57.0, C₃₅ = 36.0, C₄₆ = 37.3.", "A polycrystal, by Hill's mean: bulk modulus 244 GPa, shear modulus 197 GPa, Young's modulus 465 GPa, Poisson's ratio 0.18."]}, "run_times": {"this_calculation": ["The learned potential PET-OMat, finite-difference Hessian to precondition DFT's relaxation, 9 runs (15 atoms): 11 to 19 s each on 4 vCPUs (AMD EPYC), summing to 2.4 min.", "VASP, AM05 relaxation in a fixed cell for the elastic constants, 9 runs (15 atoms, 180 k-points): from 42 s (2 steps) to 73 s (3 steps) on 32 vCPUs, summing to 9.5 min.", "Together these used 5.2 vCPU-hours."]}}